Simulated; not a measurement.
{"formula": "K2SeBr2Cl4", "space_group": "I4/mmm", "property": "band gap", "method": {"name": "HSE06, without phonons or spin–orbit coupling, but for the values that name the coupling", "program": "dft", "known_error": "In our tests on 150 semiconductors to which it gave 1 to 4 eV, HSE06 missed the measured gap by 0.3 eV on average, and was up to about 1 eV too narrow in ionic ones."}, "notes": ["Coordinates of k are in the reciprocal axes of the conventional cell."], "structure": {"cell": {"a": 7.014, "c": 10.1}, "sites": [["K", "4d", 0, 0.5, 0.25], ["Se", "2a", 0, 0, 0], ["Br", "4e", 0, 0, 0.254], ["Cl", "8h", 0.2427, 0.2427, 0]], "relaxed_in": "r²SCAN+rVV10", "starting_structure": "a calculated one from the Alexandria database"}, "values": {"band_gap_eV": 2.55, "gap_type": "indirect", "valence_top_at": "zone-boundary point k = (0, 0, 1)", "conduction_bottom_at": "zone-boundary point k = (0.5, 0, 0.5)", "least_direct_gap_eV": 3.04, "least_direct_gap_at": "zone-boundary point k = (0.5, 0, 0.5)", "band_gap_with_spin_orbit_eV": 2.53}, "ground_state": {"method": "r²SCAN+rVV10", "program": "dft", "energy_above_hull_meV_per_atom": 7, "band_gap_eV": 2.07, "magnetic_order": "none"}, "notes_on_the_results": {"notes": ["The gap with spin–orbit coupling is HSE06's, less the 0.02 eV that the coupling takes from the gap in r²SCAN on this structure."]}, "run_times": {"this_property": ["HSE06 single point with band energies (9 atoms, 75 k-points, bands at 4 k-points): 21 s on 16 vCPUs (Intel Xeon).", "r²SCAN single point, 2 runs (9 atoms): 9 s (75 k-points) and 13 s (200 k-points) on 4 vCPUs (Intel Xeon).", "r²SCAN single point with band energies, 2 runs (9 atoms, 75 k-points): 8 s (bands at 19 k-points) and 10 s (bands at 42 k-points) on 4 vCPUs (Intel Xeon).", "r²SCAN+SOC single point with band energies (9 atoms, 75 k-points, with a search for the band edges over many further k-points): 15 s on 16 vCPUs (Intel Xeon).", "Together these used 12 vCPU-minutes.", "Of these, the runs added for a study of the band edges with spin–orbit coupling (methods run: r²SCAN, r²SCAN+SOC) used 6.7 vCPU-minutes.", "A calculation may also rest on runs that weren't added for it."]}}